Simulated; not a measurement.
{"formula": "Ca2Pt4InSi3", "space_group": "P-4m2", "property": "Bader charges", "method": {"name": "r²SCAN, with Bader's analysis of the density", "program": "our DFT code", "known_error": "In our tests on over 100 crystals, our DFT code's and VASP's mean charges of an element differed by 0.01 e in the median, and by about 0.3 e at most, in perchlorates, where our DFT code's match a calculation with all the electrons."}, "notes": ["Sites are numbered by element in the order of the structure's list, and are given only where an element's atoms differ by 0.05 e or more.", "A Bader charge is not an oxidation state: in a salt it's usually smaller, and in an alloy it also counts how the atoms share the space.", "Our own script averages the atoms' charges, and gives any maximum of the density on a bond between two like atoms of a non-metal or metalloid to those atoms.", "Electrons between the atoms, as in an electride, count as an atom's unless the density has a maximum there.", "The values leave out spin–orbit coupling."], "values": {"mean_charges_e": {"Ca": 1.45, "Pt": -1.48, "In": 0.64, "Si": 0.8}, "charges_of_unlike_sites_e": {"Pt1": -1.27, "Pt2": -1.28, "Pt3": -1.69, "Si1": 0.21, "Si2": 1.09}, "mean_basin_volumes_Å3": {"Ca": 13.1, "Pt": 25.2, "In": 17.2, "Si": 13.5}}, "structure": {"cell": {"a": 4.224, "c": 10.35}, "sites": [["Ca", "2g", 0, 0.5, 0.2439], ["Pt", "1a", 0, 0, 0], ["Pt", "1b", 0.5, 0.5, 0], ["Pt", "2g", 0, 0.5, 0.6517], ["In", "1c", 0.5, 0.5, 0.5], ["Si", "1d", 0, 0, 0.5], ["Si", "2g", 0, 0.5, 0.8774]], "relaxed_in": "r²SCAN", "starting_structure": "a calculated one from the Alexandria database"}, "ground_state": {"method": "r²SCAN", "program": "our DFT code", "energy_above_hull_meV_per_atom": 52, "magnetic_order": "none"}, "run_times": {"this_property": ["Our DFT code, r²SCAN single point with Bader charges (10 atoms, 486 k-points): 41 s on 4 vCPUs (AMD EPYC)."]}}